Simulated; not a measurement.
{"formula": "Y3BiO6", "space_group": "Cmc2_1", "property": "large polarons", "method": {"name": "r²SCAN, by Fröhlich's model and Feynman's solution of it, from the band masses, the Born charges and the vibrations at Γ", "program": "dft", "known_error": "In our tests on six simple semiconductors and halides, the electrons' coupling lay within 20% of the value that follows from measurements in five (listed by Devreese, arXiv:cond-mat/0004497) and was half of it in CuCl (whose measured phonon we took from memory), and holes, edges of d or f bands and compounds of Pb, Bi or Po weren't tested."}, "notes": ["Spin–orbit coupling is left out. Where an edge is made of the levels of Bi, other than s levels, it can change that carrier's mass severalfold, and the other values change with the mass.", "Masses are in electron masses, at the polar phonons' energy from each band edge, and α is the Fröhlich coupling. The model leaves out short-range forces, which can trap a carrier whatever its α.", "The remaining notes are on the crystal's structure and ground state.", "With spin–orbit coupling a gap in r²SCAN is usually too narrow, so it needn't be nearer the real one than the gap without."], "caution": "Some of these results are doubtful; see the notes after them.", "structure": {"cell": {"a": 8.876, "b": 11.233, "c": 5.795}, "sites": [["Y", "4a", 0, 0.0999, 0], ["Y", "8b", 0.1956, 0.3942, 0.0501], ["Bi", "4a", 0, 0.3213, 0.5672], ["O", "4a", 0, 0.2788, 0.165], ["O", "4a", 0, 0.4783, 0.8132], ["O", "8b", 0.1629, 0.0196, 0.2705], ["O", "8b", 0.1678, 0.2321, 0.7713]], "relaxed_in": "r²SCAN", "starting_structure": "a calculated one from the Alexandria database"}, "values": {"electron_frohlich_coupling": null, "electron_polaron_binding_meV": null, "electron_polaron_mass_m_e": null, "hole_frohlich_coupling": null, "hole_polaron_binding_meV": null, "hole_polaron_mass_m_e": null, "mean_longitudinal_polar_phonon_meV": null}, "ground_state": {"method": "r²SCAN", "program": "dft", "energy_above_hull_meV_per_atom": 96, "magnetic_order": "none"}, "notes_on_the_results": {"notes": ["A vibration at Γ is imaginary, at 67i cm⁻¹, so the crystal would distort. That vibration's kinetic energy is 75% Bi and 18% O.", "ε∞ is 4.76. What follows is for the undistorted crystal, and leaves out any vibration that stays imaginary with the long wave's own field. By the others, 1/ε∞ − 1/ε₀, as a mean over directions, is 0.161. The longitudinal polar modes that screen most lie between 43 and 75 meV. Of all this, only ε∞ counts as a value.", "Electrons, at Γ: the conductivity mass is 1.1, and α uses ⟨√m⟩² = 1.1. Summed over the polar modes, α is 2.62, and with a mean phonon of 61 meV the length √(ħ/2mω) is 7.4 Å. The polaron is bound by 166 meV, and its mass is 1.9. By direction and band, the masses run from about 0.67 to 2.2 or more, so one mass stands for them only roughly. None of these numbers for the electrons counts as a value, since the crystal would distort.", "Holes, at Γ: the conductivity mass is 1.5, and α uses ⟨√m⟩² = 1.6. Summed over the polar modes, α is 3.10, and with a mean phonon of 61 meV the length √(ħ/2mω) is 6.2 Å. The polaron is bound by 199 meV, and its mass is 3.2. With the band's anisotropy, the coupling is taken to add to the polaron's mass as α = 3.57 would in a round band. By direction and band, the masses run from about 0.78 to 3.0 or more, so one mass stands for them only roughly. None of these numbers for the holes counts as a value, since the crystal would distort.", "The remaining notes are on the crystal's structure and ground state.", "Without spin–orbit coupling, a wide gap in r²SCAN of an oxide of Bi is typically within about 10% of the measured edge of absorption."]}, "run_times": {"this_property": ["r²SCAN DFPT Γ-point phonons, permittivity and Born charges with their ground state (20 atoms, 54 k-points, further k-points of its own for the field's response): 65 s on 16 vCPUs (AMD EPYC).", "r²SCAN single point with band energies (20 atoms, 36 k-points, bands at 56 k-points): 23 s on 16 vCPUs (Intel Xeon).", "Together these used 23 vCPU-minutes."]}}